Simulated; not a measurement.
{"formula": "MgRhPtIn", "space_group": "F-43m", "property": "plasma frequency and Fermi velocity", "method": {"name": "r²SCAN", "program": "The DFT code and BoltzTraP2 26.3.1", "known_error": "In our tests on 28 metals, its plasma frequencies missed the measured ones by 13% in the median and were mostly too high, most of all in the magnets Fe and FeSn, at 1.7 and 2.6 times the measured."}, "notes": ["BoltzTraP2 interpolated the bands from 120 irreducible k-points. The sums over the Fermi surface are at 300 K, without spin–orbit coupling. The plasma frequency is Drude's, unscreened. All electrons are taken to have one mean free path λ, which isn't calculated. Correlations that make electrons heavier are left out."], "values": {"plasma_frequency_eV": 5.47, "rms_fermi_velocity_1e5_m_per_s": 5.1, "resistivity_times_mean_free_path_1e-16_ohm_m2": 11.3}, "structure": {"cell": {"a": 6.354}, "sites": [["Mg", "4a", 0, 0, 0], ["Rh", "4c", 0.25, 0.25, 0.25], ["Pt", "4d", 0.75, 0.75, 0.75], ["In", "4b", 0.5, 0.5, 0.5]], "relaxed_in": "r²SCAN", "starting_structure": "a calculated one from the Alexandria database"}, "ground_state": {"method": "r²SCAN", "program": "dft", "energy_above_hull_meV_per_atom": 38, "magnetic_order": "none"}, "notes_on_the_results": {"notes": ["On their own k-mesh, these sums have 0.70 states per eV and atom at the Fermi level."]}, "run_times": {"this_property": ["r²SCAN single point with band energies, 3 runs (4 atoms, 9×9×9 k-mesh): from 8 s (bands at 120 k-points) to 19 s (bands at 320 k-points) on 4 vCPUs (AMD EPYC), summing to 36 s.", "BoltzTraP2, band interpolation and Boltzmann transport, 2 runs (4 atoms, 3 bands): 7 s (56 irreducible k-points) and 8 s (120 irreducible k-points) on 4 vCPUs (AMD EPYC).", "Together these used 3.4 vCPU-minutes."]}}